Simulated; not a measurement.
{"formula": "HfZrMnRh", "space_group": "P4mm", "property": "orbital make-up of the electronic states", "method": {"name": "r²SCAN, with Löwdin's projections of the states", "program": "our DFT code", "known_error": "In our tests on 61 crystals, our DFT code and VASP agreed within 0.05 eV on a centre and 1 point on a share nine times in ten, but another choice of orbitals often changes a share by 10 to 60% of itself, and typically moves a centre by 0.1 eV, or by 0.3 for an early metal's d and 0.7 for a metal's p."}, "notes": ["Our DFT code projects the states on free atoms' orbitals, made orthogonal by Löwdin's method, and our own script averages over energy, so counts and shares are approximate.", "A shell's centre is the mean energy of the middle 80% of its filled states, over all its element's atoms, and its marks are the means around their 10% and 90% points. Its count includes its share of the bonds, so a formally empty shell has one too.", "Energies are from the Fermi level, and states are counted down to −12 eV, or −17 for Hf 5d and Zr 4d. A shell may have gaps between its marks, so its centre is a mean and needn't be a level. Weight in a distant band can pull a mark far out, and the centre too.", "Densities of states are of both spins, and are converged to about 5%, except beside narrow peaks and in dips. Those at the Fermi level are averaged over about 0.1 eV, so beside a steep edge they take in its tail.", "The rest of the states lies in shells that aren't named, such as most elements' outer s, or in no orbital, as between the atoms. Most metals' empty p shells aren't projected on, so their neighbours' counts and shares take in part of that weight.", "These states are calculated without spin–orbit coupling, which would split Hf 5d."], "structure": {"cell": {"a": 3.206, "c": 6.424}, "sites": [["Hf", "1a", 0, 0, 0], ["Zr", "1a", 0, 0, 0.477], ["Mn", "1b", 0.5, 0.5, 0.2372], ["Rh", "1b", 0.5, 0.5, 0.7426]], "relaxed_in": "r²SCAN", "starting_structure": "a calculated one from the Alexandria database"}, "values": {"filled_shells": {"Hf 5d": {"electrons_per_atom": 3.0, "centre_eV": -2.54, "lower_mark_eV": -4.4, "upper_mark_eV": -0.9}, "Zr 4d": {"electrons_per_atom": 3.0, "centre_eV": -2.43, "lower_mark_eV": -4.3, "upper_mark_eV": -0.9}, "Mn 3d": {"electrons_per_atom": 6.0, "centre_eV": -1.31, "lower_mark_eV": -2.7, "upper_mark_eV": -0.6}, "Rh 4d": {"electrons_per_atom": 8.3, "centre_eV": -3.22, "lower_mark_eV": -4.5, "upper_mark_eV": -1.6}}, "states_at_the_fermi_level_per_eV_per_atom": 0.21, "mean_states_per_eV_per_atom_in_ranges_from_the_fermi_level": {"−1.5 to 0 eV": 1.19, "−0.3 to 0 eV": 0.24, "0 to 0.3 eV": 0.24, "0 to 1.5 eV": 0.78}, "shares_at_the_fermi_level_percent": {"Rh 4d": 23, "Zr 4d": 21, "Mn 3d": 19, "Hf 5d": 19, "the rest": 18}, "states_at_the_fermi_level_per_eV_per_atom_of_its_element": {"Hf 5d": 0.16, "Zr 4d": 0.18, "Mn 3d": 0.16, "Rh 4d": 0.19}}, "ground_state": {"method": "r²SCAN", "program": "our DFT code", "energy_above_hull_meV_per_atom": 50, "magnetic_order": "none"}, "notes_on_the_results": {"notes": ["Within 1.5 eV of the Fermi level the density of states, per eV and atom and averaged over about 0.1 eV, is highest (1.90) at −1.20 eV. It stays above half of that from −1.83 to −0.48 eV, which reaches beyond those 1.5 eV. Within 1.5 eV of the Fermi level it is lowest (0.19) at +0.05 eV."]}, "run_times": {"this_property": ["Our DFT code, r²SCAN single point with density of states (4 atoms, 726 k-points, 4,000-point k-mesh for the density of states): 43 s on 4 vCPUs (AMD EPYC)."]}}